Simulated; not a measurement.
{"material": "amorphous TiO₂", "defect": "Al in place of Ti", "method": "These results are calculated by density functional theory, in the hybrid HSE06 unless a key names another functional. The film is modelled by 6 periodic cells, with no surface, which were chosen from 8 for a low energy and a wide gap. First the learned potential PET-MAD-S 1.6 quenched them from the melt at about 50 K/ps, with springs to keep hot anions from pairing. r²SCAN then aged each by keeping whichever of over 100 local disturbances lowered it, and r²SCAN+rVV10 relaxed it to zero stress. Plain r²SCAN then relaxed its atoms once more. Each site is a random Ti atom of a cell. The film only relaxes about the defect, and isn't melted or annealed with it, so an impurity that was there during growth may be bonded otherwise. Our plane-wave PAW DFT code relaxed each charge at fixed volume and spin, first in r²SCAN (500 eV) from distorted starts and from the neighbouring charges' structures, and then in HSE06 (450 eV) from the best of those, at Γ. Spin–orbit coupling and zero-point motion are left out. Charged cells have Kumagai and Oba's correction, and vertical levels that of Gake et al., both in our own code, with the film's dielectric constants from perturbation theory in r²SCAN, at Γ in one to three of its cells.", "known_error": "In our tests, mostly on vacancies, H and main-group guests in oxides and nitrides, a site's thermodynamic level in HSE06 moved by 0.05 eV in VASP at the same structures (root mean square), by 0.2 in a cell four times as large, and by 0.2 with 60% more starts, which moved a mean of six sites by 0.1. Most hardly moved, and a few by 1 eV or more. Those starts moved HSE06's vertical levels by 0.4 eV, and formation energies in both HSE06 and r²SCAN by 0.2, apart from two sites in Si₃N₄. Where we compared them, HSE06's gaps of such cells lay from about 1.5 eV under measured ones (SiO₂ and AlN) to about 1 over (Nb₂O₅), so whether a level near an edge is in a real film's gap isn't settled.", "check_against_measurements": "In HSE06, eleven vertical levels in amorphous oxides were 0.9 eV from measured absorption, photoemission and detrapping energies (root mean square), which misses our bar of 0.6, though an absorption also has the attraction that these leave out. The error in a change was 1.2 eV, against 2.1 for predicting none. HSE06's thermodynamic levels in two silicate glasses failed against redox potentials in melts: under 80% of pairs were in order, and changes were worse than predicting none. A melt compensates each charge and these cells don't, and the errors follow the defect's charge, by about 1 eV for each unit.", "definitions": "A level is the Fermi level at which two relaxed charges are equal in energy, whatever barrier lies between them. A vertical level keeps the atoms of its first charge, and has no attraction between electron and hole. Each method's edges are its own highest filled and lowest empty levels of the same cell with nothing added. They can be tail states, and they and the film's own traps can lie on the miscoordinated atoms that a fast quench leaves. U is the level at which a charge gains an electron less that at which it loses one. It is given only at sites where every carrier is on or beside the defect, and the spin on the Al changes in both steps with no bond between anions made or broken, so its mean needn't be the difference of the mean levels. A carrier counts as spread if under about half of it lies in a sphere of 15 atoms' volume. So small a cell can't hold a shallow, hydrogen-like state. A state with no unpaired electron is spin-restricted. Each method has its own state of each charge, which is the lowest that it found, except that one with a spread carrier has to be 0.7 eV lower to count, and one with a carrier trapped elsewhere 0.5 eV. Charges that weren't tried can be lower, as the film itself can trap further carriers. A bond is any contact within 0.45 Å of the covalent radii's sum that no third atom bridges at over 80°. Formation energies have the Fermi level at the method's own valence edge, and exchange atoms with fcc Al and ω-Ti. They leave out what the glass itself gained, where undoing the defect shows a gain. If the Al held all the change, its formal valence would be the charge plus 4. An atom's spin or share is that in its Voronoi cell.", "charges_tried": ["0", "−1"], "site": "6 of 6", "place_angstrom": [9.7, 6.07, 7.18], "bonds_of_the_Ti_that_was_there_in_r2scan": "O at 1.86, O at 1.88, O at 1.91, O at 1.95, O at 2.18, O at 2.49 Å", "the_host_cells_atoms_by_number_of_bonds_in_r2scan": {"O": {"2": 15, "3": 45, "4": 12}, "Ti": {"5": 8, "6": 23, "7": 5}}, "structure_before_relaxing_made_from_the_r2scan_host": {"lattice_angstrom": [[10.582, -0.169, -0.152], [-0.168, 10.951, 0.12], [-0.153, 0.122, 10.548]], "positions_angstrom": {"O1": [-0.01, 3.15, 8.22], "O2": [9.37, 5.27, 8.88], "O3": [4.66, -0.02, 1.69], "O4": [3.52, 3.83, 6.7], "O5": [1.16, 2.45, 2.52], "O6": [7.96, 3.39, 7.78], "O7": [9.93, 7.89, 6.51], "O8": [0.43, 7.26, 8.75], "O9": [1.83, 9.92, 9.15], "O10": [1.32, 9.81, 6.56], "O11": [4.61, 10.17, 10.16], "O12": [5.74, 5.97, 4.16], "O13": [5.62, 3.78, 8.56], "O14": [8.03, 3.57, 0.27], "O15": [0.67, 0.61, 4.63], "O16": [9.16, 1.46, 3.09], "O17": [7.42, 1.65, 5.21], "O18": [1.47, 5.74, 0.22], "O19": [4.72, 2.76, 0.78], "O20": [10.18, -0.33, 0.87], "O21": [1.76, 2.77, 5.14], "O22": [5.36, 8.09, 8.54], "O23": [0.26, 4.29, 3.61], "O24": [9.64, 9.71, 8.53], "O25": [5.68, 10.99, 4.35], "O26": [4.63, 3.5, 3.89], "O27": [6.1, 4.71, 1.46], "O28": [6.47, 1.17, 0.17], "O29": [2.71, 4.11, 1.88], "O30": [10.23, 8.82, 3.35], "O31": [8.55, 1.42, 9.38], "O32": [7.33, 10.29, 2.22], "O33": [3.77, 10.02, 7.43], "O34": [6.11, 7.77, 0.71], "O35": [7.59, 6.44, 2.45], "O36": [2.42, 8.8, 2.45], "O37": [0.41, 1.0, 9.59], "O38": [1.6, 11.02, 2.26], "O39": [7.51, 7.66, 5.13], "O40": [1.88, 4.78, 8.23], "O41": [8.64, 7.13, 0.03], "O42": [3.81, 5.35, 9.89], "O43": [2.73, 7.62, 7.74], "O44": [9.64, 6.5, 4.27], "O45": [8.19, 5.31, 6.35], "O46": [0.36, 5.3, 6.32], "O47": [4.0, 1.53, 8.75], "O48": [7.36, 9.68, 10.12], "O49": [9.75, 5.23, 1.09], "O50": [1.84, 1.57, 7.21], "O51": [6.51, 9.68, 6.74], "O52": [2.88, 5.04, 4.55], "O53": [3.11, 10.13, 4.9], "O54": [6.7, 5.86, 9.69], "O55": [5.56, 5.92, 6.8], "O56": [6.58, 1.99, 2.82], "O57": [8.51, 10.13, 4.84], "O58": [3.34, 1.38, 3.77], "O59": [4.65, 8.32, 5.73], "O60": [1.79, 7.45, 5.09], "O61": [7.66, 7.31, 7.89], "O62": [5.93, 3.48, 5.94], "O63": [0.57, 8.12, 0.8], "O64": [5.29, 8.68, 2.81], "O65": [2.96, 7.82, 10.3], "O66": [0.15, 3.09, 0.41], "O67": [2.66, 1.29, 0.13], "O68": [7.97, 4.11, 4.16], "O69": [9.87, 2.75, 5.64], "O70": [4.68, 1.25, 6.09], "O71": [1.31, 6.26, 2.64], "O72": [4.0, 6.35, 1.9], "Ti73": [6.78, 5.05, 8.0], "Ti74": [7.83, 5.43, 0.76], "Ti75": [2.17, 0.76, 5.47], "Ti76": [6.95, 7.91, 9.56], "Ti77": [10.16, 6.58, 10.28], "Ti78": [2.37, 7.3, 1.41], "Ti79": [5.65, 1.98, 4.56], "Ti80": [6.58, 2.72, 1.18], "Ti81": [0.74, 4.36, 1.75], "Ti82": [4.63, 4.91, 5.28], "Ti83": [11.09, 9.3, 1.92], "Ti84": [7.84, 5.87, 4.22], "Ti85": [0.95, 1.36, 0.87], "Ti86": [4.27, 4.63, 0.94], "Ti87": [-0.04, 2.32, 4.13], "Ti88": [3.79, 9.01, 8.99], "Ti89": [0.86, 6.01, 4.39], "Ti90": [5.02, 10.27, 5.98], "Ti91": [7.78, 0.33, 3.63], "Ti92": [4.69, 2.73, 7.41], "Ti93": [8.13, 3.26, 5.85], "Ti94": [9.2, 3.14, 9.23], "Ti95": [3.24, 10.59, 3.04], "Ti96": [6.29, 7.83, 6.63], "Ti97": [2.78, 3.29, 3.62], "Ti98": [9.21, 8.47, 4.88], "Ti99": [4.68, 1.02, -0.04], "Ti100": [2.35, 6.23, 9.11], "Ti101": [1.21, 3.59, 6.98], "Ti102": [0.48, 9.05, 8.02], "Ti103": [9.09, -0.21, 9.76], "Ti104": [2.06, 0.79, 8.9], "Ti105": [2.75, 8.54, 6.1], "Ti106": [5.65, 6.99, 2.47], "Ti107": [5.99, 9.63, 1.24], "Al108": [9.7, 6.07, 7.18]}}, "gap_in_hse06_ev": 4.19, "gap_in_r2scan_ev": 2.93, "levels": [{"charges": "0/−1", "above_valence_edge_in_hse06_ev": 1.11, "below_conduction_edge_in_hse06_ev": 3.08, "above_valence_edge_in_r2scan_ev": 0.39, "notes_on_hse06": ["Here the spin changes on the atoms beside the Al, and hardly on the Al itself."]}], "vertical_levels": [{"from_charge": "0", "to_charge": "−1", "above_valence_edge_in_hse06_ev": 2.87, "below_conduction_edge_in_hse06_ev": 1.32}], "states_in_hse06": [{"charge": "0", "unpaired_electrons": 1, "carriers": "on or beside the defect", "lowest_of_the_charges_tried_at_fermi_levels": "below 1.11 eV", "formation_energy_in_r2scan_ev": 2.68, "bonds_of_the_added_Al": "O at 1.87, O at 1.88, O at 1.89, O at 1.93, O at 2.01 Å", "atoms_with_most_spin": [{"atom": "O46", "spin": 0.62, "from_the_added_atom_angstrom": 1.9, "bonds": "Al at 1.93, Ti at 2.02, Ti at 2.25 Å"}, {"atom": "O40", "spin": 0.36, "from_the_added_atom_angstrom": 3.1, "bonds": "Ti at 1.82, Ti at 1.91 Å"}], "other_minima": [{"uncorrected_energy_over_this_in_hse06_ev": -0.21, "unpaired_electrons": 1, "carriers": "some trapped elsewhere in the film"}, {"uncorrected_energy_over_this_in_hse06_ev": 0.19, "unpaired_electrons": 1, "carriers": "some trapped elsewhere in the film"}], "unpaired_electrons_tried_in_either_method": [1], "starts": {"HSE06": 4, "r²SCAN": 10}, "largest_force_ev_per_angstrom": 0.041, "relaxed_positions_of_atoms_that_moved_over_0.15_angstrom": {"O4": [3.69, 3.83, 6.71], "O24": [9.75, 9.79, 8.4], "O40": [1.79, 5.0, 7.85], "O42": [3.62, 5.23, 9.77], "O48": [7.5, 9.65, 9.93], "Ti79": [5.79, 1.98, 4.61], "Ti101": [1.01, 3.52, 6.92], "Ti107": [5.87, 9.57, 1.41], "Al108": [9.62, 6.18, 7.29]}}, {"charge": "−1", "unpaired_electrons": 0, "lowest_of_the_charges_tried_at_fermi_levels": "above 1.11 eV", "formation_energy_in_r2scan_ev": 3.07, "correction_included_in_hse06_ev": 0.13, "bonds_of_the_added_Al": "O at 1.87, O at 1.88, O at 1.88, O at 1.90, O at 2.05 Å", "unpaired_electrons_tried_in_either_method": [0], "starts": {"HSE06": 1, "r²SCAN": 8}, "largest_force_ev_per_angstrom": 0.033, "relaxed_positions_of_atoms_that_moved_over_0.15_angstrom": {"O48": [7.47, 9.67, 9.96], "Ti73": [6.92, 5.13, 7.99], "Ti107": [5.88, 9.61, 1.39]}}]}